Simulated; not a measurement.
{"formula": "SrLa11", "space_group": "P6/mmm", "property": "Bader charges", "method": {"name": "r²SCAN, with Bader's analysis of the density", "program": "our DFT code", "known_error": "In our tests on over 100 crystals, our DFT code's and VASP's mean charges of an element differed by 0.01 e in the median, and by about 0.3 e at most, in perchlorates, where our DFT code's match a calculation with all the electrons."}, "notes": ["Sites are numbered by element in the order of the structure's list, and are given only where an element's atoms differ by 0.05 e or more.", "A Bader charge is not an oxidation state: in a salt it's usually smaller, and in an alloy it also counts how the atoms share the space.", "Our own script averages the atoms' charges, and gives any maximum of the density on a bond between two like atoms of a non-metal or metalloid to those atoms.", "Electrons between the atoms, as in an electride, count as an atom's unless the density has a maximum there."], "structure": {"cell": {"a": 11.99, "c": 3.747}, "sites": [["Sr", "1a", 0, 0, 0], ["La", "2c", "1/3", "2/3", 0], ["La", "3f", 0.5, 0, 0], ["La", "6m", 0.1775, 0.355, 0.5]], "relaxed_in": "r²SCAN", "starting_structure": "a calculated one from the Alexandria database"}, "values": {"mean_charges_e": {"Sr": 0.99, "La": -0.09}, "charges_of_unlike_sites_e": {"La1": -0.39, "La2": 0.12, "La3": -0.09}, "mean_basin_volumes_Å3": {"Sr": 27.0, "La": 40.0}}, "ground_state": {"method": "r²SCAN", "program": "our DFT code", "energy_above_hull_meV_per_atom": 35, "magnetic_order": "none"}, "run_times": {"this_property": ["Our DFT code, r²SCAN single point with Bader charges (12 atoms, 208 k-points): 46 s on 4 vCPUs (AMD EPYC)."]}}